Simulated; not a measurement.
{"formula": "CuNiFe4O8", "space_group": "C2/m", "property": "surface energy and band edges", "of": {"face": "(1 1 0)", "terminations": ["half a plane of O, with O at 0.11 Å and Fe at 0.66 Å beneath it as cut", "half a plane of O, with O at 0.10 Å and CuNiFe at 1.19 Å beneath it as cut"]}, "method": {"name": "r²SCAN+U (U = 2.4 eV on Ni and 2.5 eV on Fe) on a slab, with HSE06 for the band edges that are marked so", "program": "dft"}, "notes": ["The cut leaves half of one plane on each side, and a face that ends in a whole plane can have very different values.", "The cut breaks 13.2 Fe–O (1.90 to 2.03 Å), 6.6 Cu–O (1.97 to 2.31 Å) and 3.3 Ni–O (2.06 Å) bonds per nm², for the two new faces together.", "The slab's two sides differ, so its energy and stress are their means, and any pair of numbers is in the order of the terminations.", "With a U, the d or f electrons at a face may have several states, and no other was sought.", "The slab is bare and stoichiometric. A learned potential (PET-OMat) chose its cut and starting positions, from which r²SCAN+U relaxed it, with its middle held.", "The remaining notes are on the crystal's structure and ground state.", "r²SCAN binds monovalent Cu in oxides too weakly against divalent Cu and the metal, by about 0.1 eV for each Cu atom in our test against measurement. So it makes Cu₂O unstable against CuO and Cu, though the real one is stable.", "r²SCAN+U can choose the wrong magnetic order, or give one to a crystal that really has none."], "caution": "Some of these results are doubtful; see the notes after them.", "values": {"mean_surface_energy_J_per_m2": null, "ionisation_energy_eV": null, "electron_affinity_eV": null}, "structure": {"cell": {"a": 10.383, "b": 5.872, "c": 5.84, "beta": 124.52}, "sites": [["Cu", "2a", 0, 0, 0], ["Ni", "2c", 0, 0, 0.5], ["Fe", "4e", 0.25, 0.25, 0], ["Fe", "4i", 0.3843, 0, 0.6388], ["O", "4i", 0.2452, 0, 0.7548], ["O", "4i", 0.2695, 0, 0.2504], ["O", "8j", 0.0119, 0.2356, 0.7718]], "relaxed_in": "r²SCAN+U (U = 2.4 eV on Ni and 2.5 eV on Fe)", "starting_structure": "a calculated one from the Materials Project", "slab": {"atoms": 140, "thickness_A": 24.2, "surface_cell": {"a": 5.96, "b": 10.16, "gamma": 91.1}}}, "ground_state": {"method": "r²SCAN+U", "program": "dft", "energy_above_hull_meV_per_atom": 20, "magnetic_order": "ferrimagnetic"}, "notes_on_the_results": {"notes": ["The slab, or the cell that it's set against, may not have kept the crystal's state of spins and orbitals, since the slab has under a quarter of that cell's gap. So its figures are unreliable, and none is given as a value.", "The remaining notes are on the crystal's structure and ground state.", "The crystal has moments on Cu, which has no U, and in our tests on such compounds the gap in r²SCAN+U was typically a third of HSE06's."], "on_the_method": {"known_error": "None applies, since it gives no value."}}, "run_times": {"this_property": ["The learned potential PET-OMat, first guess at the structure, which DFT may not use (14 atoms): 11 s on 4 vCPUs (AMD EPYC).", "The learned potential PET-OMat, screening and relaxations of candidate slabs, 3 runs (at most 96 atoms): from 1.8 min (1 face) to 3.9 min (12 faces) on 16 vCPUs (Intel Xeon), summing to 8.8 min.", "r²SCAN+U single point, 28 runs (spin-polarised): from 13 s (14 atoms, 200 k-points) to 35 min (140 atoms, 60 k-points, cell with vacuum) on 16 vCPUs, summing to 2.9 h.", "r²SCAN+U single point, 4 runs (140 atoms, spin-polarised, cell with vacuum): from 21 min (49 k-points) to 58 min (60 k-points) on 32 vCPUs, summing to 2.5 h.", "r²SCAN+U relaxation in a fixed cell, 13 runs (spin-polarised, cell with vacuum): from 53 s (42 atoms, 16 k-points, 6 steps) to 20 min (140 atoms, 28 k-points, 6 steps) on 16 vCPUs, summing to 75 min.", "r²SCAN+U relaxation in a fixed cell (140 atoms, 28 k-points, spin-polarised, cell with vacuum, 7 steps): 38 min on 32 vCPUs (Intel Xeon).", "HSE06 single point, 4 runs (spin-polarised): from 26 s (14 atoms, 48 k-points) to 18 min (42 atoms, 16 k-points, cell with vacuum) on 16 vCPUs (Intel Xeon), summing to 35 min.", "HSE06 single point, 2 runs (84 atoms, 8 k-points, spin-polarised, cell with vacuum): 20 to 28 min each on 32 vCPUs (Intel Xeon).", "r²SCAN+U single point with band energies, 2 runs (14 atoms, bands at 1 k-point, spin-polarised): 11 s (48 k-points) and 37 s (5×5×5 k-mesh) on 4 vCPUs (Intel Xeon).", "r²SCAN+U single point with band energies (70 atoms, 25 k-points, bands at 28 k-points, spin-polarised, cell with vacuum): 8.0 min on 16 vCPUs (Intel Xeon).", "Together these used 204 vCPU-hours.", "These runs were for 6 cuts of its faces together."]}}